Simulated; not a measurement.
{"formula": "Ca4LaTe5", "space_group": "I4/mmm", "property": "relaxed structure and formation energy", "method": {"name": "r²SCAN+rVV10", "program": "dft", "known_error": "On compounds with a large volume per atom in our tests, it missed measured formation enthalpies by 0.06 eV per atom and volumes by 1.7% on average. Its competing phases and elements may have used one too. Put on one zero, their energies agreed within 0.13 meV per atom in nine of ten, but about one magnetic run in fifty ended in another state."}, "notes": ["A learned potential took the relaxation's first steps, and DFT finished it. No distortion of lower symmetry was looked for, except any that an order of spins or orbitals brings, so the crystal may be unstable against one.", "The values with spin–orbit coupling rest on a further run, with no atom moved. All the others leave it out.", "The hull is built from a list of measured and predicted phases of these elements, in the same method. Most of those were relaxed by a learned potential and then loosely by DFT, which in a few left the potential's cell as it was.", "The states at the Fermi level are averaged over about 0.1 eV.", "A label such as Ca1 counts that element's sites, in the structure's order.", "The formation energy is relative to fcc Ca, double hcp La and trigonal Te.", "Our list of phases has no other structure of this formula, so none was compared."], "structure": {"cell": {"a": 4.503, "c": 31.903}, "sites": [["Ca", "4e", 0, 0, 0.2009], ["Ca", "4e", 0, 0, 0.3993], ["La", "2a", 0, 0, 0], ["Te", "2b", 0, 0, 0.5], ["Te", "4e", 0, 0, 0.1017], ["Te", "4e", 0, 0, 0.3001]], "relaxed_in": "r²SCAN+rVV10", "before_relaxation": {"source": "a calculated one from the Alexandria database", "space_group": "I4/mmm", "cell": {"a": 4.531, "c": 32.12}, "sites": [["Ca", "4e", 0, 0, 0.2008], ["Ca", "4e", 0, 0, 0.3994], ["La", "2a", 0, 0, 0], ["Te", "2b", 0, 0, 0.5], ["Te", "4e", 0, 0, 0.1014], ["Te", "4e", 0, 0, 0.3001]]}}, "values": {"formation_energy_eV_per_atom": -1.892, "energy_above_hull_meV_per_atom": 18, "cohesive_energy_eV_per_atom": 4.45, "band_gap_eV": 0.0, "states_at_fermi_level_per_eV_per_atom": 0.19, "unenhanced_sommerfeld_coefficient_mJ_per_K2_per_mol_of_atoms": 0.45, "density_g_per_cm3": 4.81, "volume_Å3_per_atom": 32.35, "magnetic_order": "none", "formation_energy_with_spin_orbit_eV_per_atom": -1.883, "band_gap_with_spin_orbit_eV": 0.0, "states_at_fermi_level_with_spin_orbit_per_eV_per_atom": 0.19, "dimensions_of_bonding": 3, "is_polar": false, "nearest_neighbours_Å": {"Ca–Te": 3.16, "La–Te": 3.18}, "neighbours": {"Ca1": "6 Te (1 at 3.16, 1 at 3.17 and 4 at 3.18 Å) [CaTe₆ octahedron]", "Ca2": "6 Te (1 at 3.17, 4 at 3.18 and 1 at 3.21 Å) [CaTe₆ octahedron]", "La": "6 Te (4 at 3.18 and 2 at 3.24 Å) [LaTe₆ octahedron]", "Te1": "4 La at 3.18 Å and 2 Ca at 3.21 Å", "Te2": "5 Ca (1 at 3.17 and 4 at 3.18 Å) and 1 La at 3.24 Å", "Te3": "6 Ca (1 at 3.16, 1 at 3.17 and 4 at 3.18 Å)"}, "lowest_mixture_of_other_formulas": [{"formula": "CaTe", "space_group": "Fm-3m", "share_of_atoms": 0.8, "formation_energy_eV_per_atom": -1.927, "structure_is_from": "the Materials Project"}, {"formula": "LaTe", "space_group": "Fm-3m", "share_of_atoms": 0.2, "formation_energy_eV_per_atom": -1.842, "structure_is_from": "the Materials Project"}], "energy_above_that_mixture_meV_per_atom": 18}, "notes_on_the_results": {"notes": ["Through its 6 Te, Ca1 shares edges with 12 Ca, and corners with 5 Ca (Ca–Te–Ca 179 to 180°) and 1 La. Through its 6 Te, Ca2 shares edges with 8 Ca and 4 La, and corners with 6 Ca (Ca–Te–Ca 179 to 180°). Through its 6 Te, La shares edges with 8 Ca and 4 La, and corners with 2 Ca and 4 La (La–Te–La 180°).", "The relaxed crystal is itself among the listed phases, one from Alexandria.", "No lower state came from starting with parallel or opposed spins."]}, "run_times": {"relaxation_and_ground_state": ["The learned potential PET-MAD, first guess at the structure, which DFT may not use (10 atoms): 9 s on 4 vCPUs (Intel Xeon).", "r²SCAN+rVV10 single point, 7 runs (10 atoms): from 14 s (25 k-points, spin-polarised) to 25 s (128 k-points, spin-polarised, light settings) on 4 vCPUs (AMD EPYC), summing to 2.2 min.", "r²SCAN+rVV10 single point, 3 runs (20 atoms, spin-polarised, light settings): from 15 s (64 k-points) to 23 s (100 k-points) on 16 vCPUs (AMD EPYC), summing to 53 s.", "r²SCAN+rVV10 relaxation (10 atoms, 128 k-points, 5 steps): 15 s on 16 vCPUs (AMD EPYC).", "r²SCAN+rVV10 single point with band energies (10 atoms, 144 k-points, bands at 91 k-points): 17 s on 16 vCPUs (AMD EPYC).", "r²SCAN+rVV10 single point with density of states (10 atoms, 81 k-points, 648-point k-mesh for the density of states): 10 s on 16 vCPUs (AMD EPYC).", "r²SCAN+rVV10+SOC single point with density of states (10 atoms, 81 k-points, 648-point k-mesh for the density of states): 42 s on 16 vCPUs (AMD EPYC).", "Together these used 46 vCPU-minutes."]}}